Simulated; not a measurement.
{"formula": "As2Se3", "space_group": "Pnma", "property": "self-trapping of a carrier as a small polaron", "of": {"carrier": "hole"}, "method": {"name": "r²SCAN+rVV10 supercell at one k-point, searched from several distortions in PBEsol, with the carrier's self-interaction avoided by taking its energy from an orbital of the distorted, neutral cell and its forces from a run with a twentieth of it", "program": "VASP 6.6.1, with our DFT code for the permittivities", "known_error": "In 34 cases in oxides and halides, of which only three were free holes, it agreed with measurement on whether a carrier traps itself."}, "notes": ["A starting distortion around a single atom was calculated for Se and As.", "Only a few of the crystal's bonds and sites were distorted, so a trap elsewhere isn't ruled out."], "caution": "Some of these results are doubtful; see the notes after them.", "values": {"trapping_energy_eV": 0.0}, "structure": {"cell": {"a": 11.735, "b": 3.711, "c": 11.447}, "sites": [["As", "4c", 0.0521, 0.25, 0.1738], ["As", "4c", 0.3696, 0.25, 0.9599], ["Se", "4c", 0.0564, 0.25, 0.6239], ["Se", "4c", 0.2081, 0.25, 0.313], ["Se", "4c", 0.3675, 0.25, 0.5557]], "relaxed_in": "r²SCAN+rVV10", "starting_structure": "a calculated one from the Open Quantum Materials Database"}, "ground_state": {"method": "r²SCAN+rVV10", "program": "our DFT code", "energy_above_hull_meV_per_atom": 34, "magnetic_order": "none"}, "notes_on_the_results": {"notes": ["The perfect crystal gains by a distortion that a defect or a carrier set off in another calculation, so it is probably unstable at 0 K, and these numbers are for the undistorted form.", "The supercell has 60 atoms, and its images lie 11.1 Å apart. In that cell, at one mean-value k-point, away from Γ, VASP relaxed six starting distortions with PBEsol, in which none bound the hole, and then the likeliest of them with r²SCAN+rVV10. In r²SCAN+rVV10, at that k-point, the undistorted cell's highest filled orbital is 84% on Se and 16% on As, counting only what lies within spheres about the atoms.", "No self-trapped hole was found. From the likeliest starting structure it spread too far to count as localised in both functionals, even when the forces that it exerts on the atoms were artificially increased. So the trapping energy is given as 0. A large polaron, wider than the cell, isn't ruled out.", "The remaining notes are on the crystal's structure and ground state.", "The crystal lies 34 meV per atom above another structure of this formula, a measured one (COD 9011471) in space group P2_1/c, whose strongest bonds, judged by their lengths, form layers.", "At its size, the gap in r²SCAN+rVV10 is typically 20 to 40% too narrow, by our tests, and can be under half the real one."]}, "run_times": {"this_property": ["Our DFT code, r²SCAN single point, 2 runs (20 atoms): 15 s (16 k-points) and 38 s (90 k-points) on 4 vCPUs (AMD EPYC).", "Our DFT code, r²SCAN single point with band energies, 3 runs (20 atoms, 48 k-points): from 15 s (bands at 15 k-points) to 61 s (bands at 89 k-points) on 16 vCPUs, summing to 93 s.", "Our DFT code, r²SCAN DFPT Γ-point phonons, permittivity and Born charges with their ground state (20 atoms, 48 k-points, 400-point k-mesh for the field's response in a reduced basis): 48 min on 16 vCPUs (AMD EPYC).", "Our DFT code, r²SCAN DFPT permittivity and Born charges with their ground state (20 atoms, 180 k-points, further k-points of its own for the field's response): 6.8 min on 16 vCPUs (AMD EPYC).", "Our DFT code, r²SCAN DFPT Γ-point phonons with their ground state (20 atoms, 180 k-points): 4.2 min on 16 vCPUs (AMD EPYC).", "pydefect, finite-size charge corrections: 3 s on 4 vCPUs (Intel Xeon)."]}}